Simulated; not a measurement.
{"formula": "Sc2HfAu3", "space_group": "Cmmm", "property": "orbital make-up of the electronic states", "method": {"name": "r²SCAN, with Löwdin's projections of the states", "program": "our DFT code", "known_error": "In our tests on 61 crystals, our DFT code and VASP agreed within 0.05 eV on a centre and 1 point on a share nine times in ten, but another choice of orbitals often changes a share by 10 to 60% of itself, and typically moves a centre by 0.1 eV, or by 0.3 for an early metal's d and 0.7 for a metal's p."}, "notes": ["Our DFT code projects the states on free atoms' orbitals, made orthogonal by Löwdin's method, and our own script averages over energy, so counts and shares are approximate.", "A shell's centre is the mean energy of the middle 80% of its filled states, over all its element's atoms, and its marks are the means around their 10% and 90% points. Its count includes its share of the bonds, so a formally empty shell has one too.", "Energies are from the Fermi level, and states are counted down to −12 eV, or −17 for Sc 3d and Hf 5d. A shell may have gaps between its marks, so its centre is a mean and needn't be a level. Weight in a distant band can pull a mark far out, and the centre too.", "Densities of states are of both spins, and are converged to about 5%, except beside narrow peaks and in dips. Those at the Fermi level are averaged over about 0.1 eV, so beside a steep edge they take in its tail.", "The rest of the states lies in shells that aren't named, such as most elements' outer s, or in no orbital, as between the atoms. Most metals' empty p shells aren't projected on, so their neighbours' counts and shares take in part of that weight.", "The d shell of Sc is wide enough to take in part of the neighbours' states, so its weight in the filled states and at the Fermi level can be too high.", "These states are calculated without spin–orbit coupling, which would split Au 5d and Hf 5d."], "values": {"filled_shells": {"Sc 3d": {"electrons_per_atom": 1.8, "centre_eV": -2.45, "lower_mark_eV": -6.0, "upper_mark_eV": -0.2}, "Hf 5d": {"electrons_per_atom": 3.1, "centre_eV": -2.88, "lower_mark_eV": -6.3, "upper_mark_eV": -0.3}, "Au 5d": {"electrons_per_atom": 9.5, "centre_eV": -5.37, "lower_mark_eV": -6.2, "upper_mark_eV": -4.1}}, "states_at_the_fermi_level_per_eV_per_atom": 0.78, "mean_states_per_eV_per_atom_in_ranges_from_the_fermi_level": {"−1.5 to 0 eV": 0.57, "−0.3 to 0 eV": 0.68, "0 to 0.3 eV": 0.97, "0 to 1.5 eV": 1.09}, "shares_at_the_fermi_level_percent": {"Sc 3d": 42, "Hf 5d": 30, "Au 5d": 8, "the rest": 21}, "states_at_the_fermi_level_per_eV_per_atom_of_its_element": {"Sc 3d": 0.98, "Hf 5d": 1.39, "Au 5d": 0.12}}, "structure": {"cell": {"a": 4.801, "b": 14.408, "c": 3.37}, "sites": [["Sc", "4i", 0, 0.3312, 0], ["Hf", "2a", 0, 0, 0], ["Au", "2c", 0.5, 0, 0.5], ["Au", "4j", 0, 0.1629, 0.5]], "relaxed_in": "r²SCAN", "starting_structure": "a calculated one from the Alexandria database"}, "ground_state": {"method": "r²SCAN", "program": "our DFT code", "energy_above_hull_meV_per_atom": 60, "magnetic_order": "none"}, "notes_on_the_results": {"notes": ["Within 1.5 eV of the Fermi level the density of states, per eV and atom and averaged over about 0.1 eV, is highest (1.42) at +0.40 eV. Within 1.5 eV of the Fermi level it is lowest (0.47) at the lower end of that range."]}, "run_times": {"this_property": ["Our DFT code, r²SCAN single point with density of states (6 atoms, 704 k-points, 4,275-point k-mesh for the density of states): 29 s on 16 vCPUs (AMD EPYC)."]}}